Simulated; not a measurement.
{"formula": "BaLaCuSe3", "space_group": "Pnma", "property": "lattice thermal conductivity", "of": {"temperature_K": 600}, "method": {"name": "the phonons' Boltzmann equation with three-phonon, four-phonon and isotope scattering, and wave-like tunnelling between branches, on forces from r²SCAN+rVV10", "program": "The DFT code, phono3py 4.13 and FourPhonon 1.3, with our own scripts for the force constants", "known_error": "In our tests near 300 K, some in PBEsol, crystals that were too anharmonic for this method or had imaginary modes came out at 0.3 to 4 times the measured value."}, "notes": ["The crystal is taken as perfectly ordered, and any mixing of its elements on one kind of site, as in a solid solution, would usually lower the conductivity, and greatly if their masses differ widely.", "An element's sites are numbered in the order in which the structure lists them.", "Wavevectors q are in the reciprocal axes of the conventional cell.", "The remaining notes are on the crystal's structure and ground state.", "r²SCAN+rVV10 puts Cu's and Ag's filled d levels too high, so such a compound's gap is typically 0.6 to 1.1 eV too narrow, and can close."], "caution": "Some of these results are doubtful; see the notes after them.", "structure": {"cell": {"a": 11.218, "b": 4.275, "c": 13.792}, "sites": [["Ba", "4c", 0.2188, 0.25, 0.005], ["La", "4c", 0.4873, 0.25, 0.7655], ["Cu", "4c", 0.2623, 0.25, 0.2831], ["Se", "4c", 0.0965, 0.25, 0.399], ["Se", "4c", 0.2435, 0.25, 0.6821], ["Se", "4c", 0.4467, 0.25, 0.3795]], "relaxed_in": "r²SCAN+rVV10", "starting_structure": "a calculated one from the Materials Project"}, "values": {"conductivity_W_per_m_K": null}, "ground_state": {"method": "r²SCAN+rVV10", "program": "dft", "energy_above_hull_meV_per_atom": 0, "magnetic_order": "none"}, "notes_on_the_results": {"notes": ["The conductivity isn't settled, since at 600 K the calculated widths of its phonons are on average 9.1% of their frequencies, and we trust this perturbation theory only up to 8%. Without four-phonon scattering, whose calculated rates are unsure once they are so high, the mean width would be 5.6%. The fitted force constants give no imaginary phonon.", "The solution itself came to 0.80 W/(m K), as a mean over directions. That and the figures below may be far off, and count as no values. In our tests, crystals that were too anharmonic mostly came out at 0.4 to 0.9 times their measured conductivities, but CuI at 4 times. The force constants were fitted to the forces in 58 randomly displaced supercells, with Born charges found by perturbation theory with r²SCAN.", "By direction, the solution came to 0.68 W/(m K) along a, 1.13 along b and 0.58 along c.", "The heat capacity is 1.49 MJ/(m³ K). In displacements as large as classical thermal motion's, the cubic forces are 30% of the harmonic ones. The strongest bonds set that figure, which says little of a loosely held atom. Over all the modes, most of which carry little heat, the phonons' widths are on average 9.1% of their frequencies, and would be 5.6% without four-phonon scattering. Four-phonon collisions make 14% of the scattering of those that carry the heat.", "Half of the heat is carried by phonons below 38 cm⁻¹, and nine tenths below 106, in a spectrum that reaches 215. Half is carried by free paths of over 9.3 nm, in modes that hold 1.5% of the heat capacity. Half is carried by phonons that are faster than 1.7 km/s, and half by those that live longer than 5.5 ps. These medians follow whichever modes still carry the heat, so more scattering can raise them.", "By frequency, in steps of 20 cm⁻¹ from zero, the shares of the heat are 17, 35, 28, 4, 3, 7 and 2%, with 4% above 140. By branch, counted from the lowest at each wavevector, the first 6 carry 20, 17, 18, 8, 5 and 4%, and the other 66 together 27%.", "These are the 8 modes with the largest shares of the heat on this mesh of 325 wavevectors, each with its number of equivalent wavevectors, its frequency, speed and lifetime, and their joint share: branch 3 at q = (0, 0, 1/5), ×2, 15 cm⁻¹, 2.9 km/s, 32 ps, 2.7%; branch 3 at q = (0, 1/13, 0), ×2, 24 cm⁻¹, 4.0 km/s, 11 ps, 2.2%; branch 3 at q = (0, 1/13, 1/5), ×4, 30 cm⁻¹, 3.5 km/s, 7.7 ps, 2.0%; branch 4 at q = (1/5, 1/13, 1/5), ×8, 36 cm⁻¹, 2.8 km/s, 6.8 ps, 1.9%; branch 1 at q = (0, 1/13, 1/5), ×4, 14 cm⁻¹, 2.0 km/s, 20 ps, 1.7%; branch 2 at q = (1/5, 0, 0), ×2, 13 cm⁻¹, 2.1 km/s, 26 ps, 1.6%; branch 1 at q = (0, 1/13, 0), ×2, 13 cm⁻¹, 2.1 km/s, 25 ps, 1.5%; branch 3 at q = (1/5, 0, 1/5), ×4, 27 cm⁻¹, 2.8 km/s, 9.7 ps, 1.5%. The modes nearest Γ also stand for the longer waves that the mesh misses, so their shares, and those of the lowest frequencies, depend on the mesh.", "It would be 15% higher without four-phonon scattering, the same with one isotope of each element, and the same by relaxation times, which treat every collision as resisting the flow. Tunnelling between modes gives 25% of it, or 0.20 W/(m K), which is left out of the shares of the heat above. Our own correction for the longest sound waves, which phono3py's mesh samples poorly, gives 8% of the conductivity. In grains of 100 nm, whose walls scatter every phonon, it is 0.72 W/(m K), or 90% as much. That includes 0.20 W/(m K) of tunnelling, which was calculated again with the walls' scattering added to the modes' widths. Of the heat in those grains, tunnelling aside, half is carried below 41 cm⁻¹ and nine tenths below 110, and the lowest three branches carry 52%. With tunnelling, the conductivity within such a grain is 0.62 W/(m K) along a, 1.03 along b and 0.51 along c. Tunnelling isn't calculated again for the mean values without four-phonon scattering and with one isotope of each element, but is held at 0.20 W/(m K).", "By the fitted force constants, the lowest optical mode at Γ is 29 cm⁻¹, with 41% of its kinetic energy on Ba, 30% on Se (17% on Se1 and 13% on Se3) and 28% on La; and the lowest mode of the waves that double the cell, at q = (1/2, 0, 1/2), is 21 cm⁻¹, with 37% of its kinetic energy on Ba, 35% on Se (17% on Se3 and 10% on Se1) and 22% on La. Under 40 cm⁻¹ the fit can be off by tens of cm⁻¹, and can hide a weak instability. A mode can be low because its atoms are heavy, so these shares needn't show which atom is held most loosely.", "At 600 K its phonons are strongly damped. Heat then also shifts their frequencies, which is left out, and can change the value by a third or more.", "A separate calculation of its harmonic spectrum, by frozen waves, found no imaginary mode at its own wavevectors.", "The remaining notes are on the crystal's structure and ground state.", "An estimate puts this formula's other structure higher. It rests on a stored DFT result in the DFT code's r²SCAN, shifted by a fit to the scale of the DFT code's r²SCAN+rVV10. Only the shift depends on a structure that a learned potential relaxed."]}, "run_times": {"this_property": ["Drawing of randomly displaced supercells: 2 s on 4 vCPUs (AMD EPYC).", "r²SCAN+rVV10 single point, 62 runs: from 16 s (72 atoms, 4 k-points) to 1.8 min (120 atoms, 2×2×2 k-mesh) on 16 vCPUs (AMD EPYC), summing to 50 min.", "r²SCAN DFPT permittivity and Born charges with their ground state (24 atoms, 40 k-points, further k-points of its own for the field's response): 3.4 min on 16 vCPUs (AMD EPYC).", "phono3py and FourPhonon, phonon Boltzmann transport with three-phonon scattering and randomly sampled four-phonon processes, after a fit of force constants to given forces (24 atoms, 325 three-phonon q-points): 9.4 min on 16 vCPUs (AMD EPYC).", "Together these used 17 vCPU-hours."]}}